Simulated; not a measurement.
{"formula": "EuGaAl3", "space_group": "I4mm", "property": "relaxed structure and formation energy", "method": {"name": "r²SCAN", "program": "dft", "known_error": "On alloys and other crystals with few anions or none in our tests, it missed measured formation enthalpies by 0.05 eV per atom and volumes by 1.5% on average. Its competing phases and elements may have used any of our builds. Put on one zero, their energies agreed within 0.13 meV per atom in nine of ten, but about one magnetic run in fifty ended in another state."}, "notes": ["A learned potential took the relaxation's first steps, and DFT finished it. No distortion of lower symmetry was looked for, except any that an order of spins or orbitals brings, so the crystal may be unstable against one.", "The hull is built from a list of measured and predicted phases of these elements, in the same method. Most of those were relaxed by a learned potential and then loosely by DFT, which in a few left the potential's cell as it was.", "The states at the Fermi level are averaged over about 0.1 eV.", "A label such as Al1 counts that element's sites, in the structure's order.", "Our list of phases has no other structure of this formula, so none was compared.", "r²SCAN puts Eu's filled 4f levels too high, which narrows the gap of a compound of divalent Eu or closes it, and its volume can be 5% too small.", "r²SCAN can choose the wrong magnetic order in a metal."], "values": {"formation_energy_eV_per_atom": -0.408, "energy_above_hull_meV_per_atom": 0, "cohesive_energy_eV_per_atom": 3.57, "band_gap_eV": 0.0, "states_at_fermi_level_per_eV_per_atom": 0.31, "unenhanced_sommerfeld_coefficient_mJ_per_K2_per_mol_of_atoms": 0.73, "density_g_per_cm3": 4.92, "volume_Å3_per_atom": 20.41, "magnetic_order": "ferromagnetic", "kind_of_order_is_decided_in_this_method": true, "net_moment_μB_per_formula_unit": 7.05, "dimensions_of_bonding": 3, "is_polar": true, "nearest_neighbours_Å": {"Ga–Al": 2.5, "Eu–Ga": 3.28}, "neighbours": {"Eu": "4 Ga at 3.28 Å and 12 Al (4 at 3.30, 4 at 3.46 and 4 at 3.53 Å)", "Ga": "5 Al (1 at 2.50 and 4 at 2.61 Å) and 4 Eu at 3.28 Å", "Al1": "1 Ga at 2.50 Å, 4 Al at 2.64 Å and 4 Eu at 3.30 Å", "Al2": "2 Ga at 2.61 Å, 6 Al (2 at 2.64 and 4 at 3.04 Å) and 4 Eu (2 at 3.46 and 2 at 3.53 Å) [distorted cuboctahedron]"}, "lowest_mixture_of_other_formulas": [{"formula": "Eu2GaAl7", "space_group": "P4mm", "share_of_atoms": 0.667, "formation_energy_eV_per_atom": -0.361, "structure_is_by_analogy": true}, {"formula": "EuGa2Al2", "space_group": "I4/mmm", "share_of_atoms": 0.333, "formation_energy_eV_per_atom": -0.486, "structure_is_from": "the Materials Project"}], "energy_above_that_mixture_meV_per_atom": -6}, "structure": {"cell": {"a": 4.304, "c": 11.018}, "sites": [["Eu", "2a", 0, 0, 0], ["Ga", "2a", 0, 0, 0.3884], ["Al", "2a", 0, 0, 0.6151], ["Al", "4b", 0, 0.5, 0.2539]], "relaxed_in": "r²SCAN", "before_relaxation": {"source": "a guess, made by putting other elements into another crystal's structure, and relaxing or resizing it with learned potentials", "space_group": "I4mm", "cell": {"a": 4.297, "c": 11.014}, "sites": [["Eu", "2a", 0, 0, 0], ["Ga", "2a", 0, 0, 0.3895], ["Al", "2a", 0, 0, 0.6163], ["Al", "4b", 0, 0.5, 0.2544]]}}, "notes_on_the_results": {"notes": ["The formation energy is relative to distorted bcc Eu (antiferromagnetic in r²SCAN), α-Ga and fcc Al.", "The relaxed crystal is itself among the listed phases, one built by analogy with a form of CaGaAl₃."]}, "run_times": {"relaxation_and_ground_state": ["The learned potential PET-OMat, first guess at the structure, which DFT may not use (5 atoms): 8 s on 4 vCPUs (AMD EPYC).", "r²SCAN single point, 8 runs (spin-polarised): from 9 s (5 atoms, 100 k-points) to 31 s (5 atoms, 1,024 k-points) on 4 vCPUs (Intel Xeon), summing to 2.4 min.", "r²SCAN single point, 4 runs (spin-polarised): from 5 s (10 atoms, 256 k-points, light settings) to 21 s (20 atoms, 256 k-points) on 16 vCPUs, summing to 52 s.", "r²SCAN relaxation (5 atoms, 400 k-points, spin-polarised, 5 steps): 17 s on 4 vCPUs (Intel Xeon).", "r²SCAN relaxation, 3 runs (spin-polarised): from 20 s (5 atoms, 1,024 k-points, 5 steps) to 53 s (20 atoms, 256 k-points, 4 steps) on 16 vCPUs (Intel Xeon), summing to 1.8 min.", "r²SCAN single point with band energies, 2 runs (5 atoms, 1,024 k-points, spin-polarised): 11 s (bands at 199 k-points) and 34 s (bands at 627 k-points) on 16 vCPUs (Intel Xeon).", "r²SCAN single point with band energies, 2 runs (5 atoms, 1,024 k-points, spin-polarised): 17 s (bands at 41 k-points) and 27 s (bands at 6 k-points) on 4 vCPUs.", "Together these used 68 vCPU-minutes."]}}